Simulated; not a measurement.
{"formula": "La2Ir4GeSb3", "space_group": "P-4m2", "property": "plasma frequency and Fermi velocity", "method": {"name": "r²SCAN", "program": "The DFT code and BoltzTraP2 26.3.1", "known_error": "In our tests on 28 metals, its plasma frequencies missed the measured ones by 13% in the median and were mostly too high, most of all in the magnets Fe and FeSn, at 1.7 and 2.6 times the measured."}, "notes": ["BoltzTraP2 interpolated the bands from 654 irreducible k-points. The sums over the Fermi surface are at 300 K, without spin–orbit coupling. The plasma frequency is Drude's, unscreened. All electrons are taken to have one mean free path λ, which isn't calculated. Correlations that make electrons heavier are left out."], "structure": {"cell": {"a": 4.446, "c": 10.63}, "sites": [["La", "2g", 0, 0.5, 0.2586], ["Ir", "1a", 0, 0, 0], ["Ir", "1b", 0.5, 0.5, 0], ["Ir", "2g", 0, 0.5, 0.6191], ["Ge", "1c", 0.5, 0.5, 0.5], ["Sb", "1d", 0, 0, 0.5], ["Sb", "2g", 0, 0.5, 0.8621]], "relaxed_in": "r²SCAN", "starting_structure": "a calculated one from the Alexandria database"}, "values": {"plasma_frequency_eV": 3.53, "rms_fermi_velocity_1e5_m_per_s": 4.23, "resistivity_times_mean_free_path_1e-16_ohm_m2": 18.4, "lowest_plasma_frequency_eV": 2.27, "highest_plasma_frequency_eV": 4.02, "resistivity_times_mean_free_path_along_best_axis_1e-16_ohm_m2": 14.5, "resistivity_times_mean_free_path_along_worst_axis_1e-16_ohm_m2": 39.8}, "ground_state": {"method": "r²SCAN", "program": "dft", "energy_above_hull_meV_per_atom": 27, "magnetic_order": "none"}, "notes_on_the_results": {"notes": ["The plasma frequency is 4.02 eV in the ab plane and 2.27 along c, with a root mean square of 3.53. On their own k-mesh, these sums have 0.56 states per eV and atom at the Fermi level.", "The resistivity times λ is 14.5 × 10⁻¹⁶ Ω m² in the ab plane and 39.8 along c, with a harmonic mean of 18.4."]}, "run_times": {"this_property": ["r²SCAN single point with band energies (10 atoms, 256 k-points, bands at 50 k-points): 30 s on 4 vCPUs (AMD EPYC).", "r²SCAN single point with band energies, 6 runs (10 atoms, 256 k-points): from 13 s (bands at 105 k-points) to 41 s (bands at 320 k-points) on 16 vCPUs (AMD EPYC), summing to 3.2 min.", "BoltzTraP2, band interpolation and Boltzmann transport, 4 runs (10 atoms): from 2 s (6 bands, 50 irreducible k-points) to 8 s (7 bands, 654 irreducible k-points) on 4 vCPUs (AMD EPYC), summing to 18 s.", "Together these used 55 vCPU-minutes."]}}